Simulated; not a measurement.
{"formula": "Tm2S3", "space_group": "Ia-3", "property": "effective masses", "method": {"name": "r²SCAN without spin–orbit coupling or phonons, as the bare bands' conductivity masses, averaged over each edge's carriers at 300 K", "program": "Our DFT code and BoltzTraP2 26.3.1", "known_error": "We have no test with 4f electrons in the core, and in our tests against HSE06 with spin–orbit coupling, r²SCAN's mean masses were 8% off for the electrons of 12 semiconductors and 13% off for the holes of nine, which were mostly too light."}, "notes": ["The distance to the next band is the least at one k-point, among the states within 0.1 eV of the edge.", "Real 4f levels, which are left out, can lie within the gap, and then take the place of a band edge.", "Spin–orbit coupling splits a degenerate valence top, and in our tests on nine cubic crystals made the holes' density-of-states mass 1.8 times lighter.", "The remaining notes are on the crystal's structure and ground state.", "Tm is calculated as trivalent, with its 4f electrons held in the core, so their moment and levels are left out. Its PAW file is pslibrary's, regenerated with an added f projector that was set by agreement with VASP.", "Tm's empty 4f level may really lie below the conduction band, and narrow the gap.", "The gap in r²SCAN is usually too narrow, unless a real 4f level lies inside it."], "structure": {"cell": {"a": 12.488}, "sites": [["Tm", "8a", 0, 0, 0], ["Tm", "24d", 0.2981, 0, 0.25], ["S", "48e", 0.0892, 0.1434, 0.6335]], "relaxed_in": "r²SCAN", "starting_structure": "a measured one from the Crystallography Open Database"}, "values": {"electron_mass_mₑ": 0.59, "electron_density_of_states_mass_mₑ": 0.57, "effective_density_of_conduction_states_at_300_K_per_cm3": 1.1e+19, "conduction_bottom_at": "Γ", "distance_to_the_next_conduction_band_eV": 0.55, "hole_mass_mₑ": 1.5, "hole_density_of_states_mass_mₑ": 3.2, "effective_density_of_valence_states_at_300_K_per_cm3": 1.4e+20, "valence_top_at": "Γ", "distance_to_the_next_valence_band_eV": 0.0}, "ground_state": {"method": "r²SCAN", "program": "our DFT code", "energy_above_hull_meV_per_atom": 0, "magnetic_order_without_4f_moments": "none"}, "notes_on_the_results": {"notes": ["Three bands meet at the valence top, to within 5 meV."]}, "run_times": {"this_property": ["Our DFT code, r²SCAN single point with band energies, 6 runs (40 atoms, 3×3×3 k-mesh): from 12 s (bands at 8 k-points) to 2.1 min (bands at 320 k-points) on 16 vCPUs (AMD EPYC), summing to 6.4 min.", "BoltzTraP2, band interpolation and Boltzmann transport (40 atoms, 9 bands, 210 irreducible k-points): 5 s on 4 vCPUs (AMD EPYC).", "Together these used 1.7 vCPU-hours."]}}